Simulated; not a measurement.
{"series": "The ions of MoCpHₙ, in the gas", "what_changes": "the number of H ligands, n", "about": "These values are gathered from the members' own records, and the series may have further members that aren't given here. A pair of members is compared in the methods that have both. The methods disagree on it if two put it in opposite orders, each by more than any stated margin, and it's otherwise too close to tell if one is within that margin. Signs are counted likewise. A percentage is null where the mean size is within the margin. Agreement between methods doesn't show that they're right.", "quantities": [{"quantity": "the vertical ionisation energy, in eV", "methods_and_checks": ["Single points in PySCF, in a triple-zeta basis with diffuse functions (quadruple zeta for CCSD(T)), on ωB97X-D3(BJ) structures, with a shared spin–orbit shift and, unless the value is vertical, zero-point energy. A member may never have been made. The check that follows covers only the members that are marked as within it. On 24 measured vertical ionisation energies of transition metals' compounds (d⁰ and d¹⁰ halides and oxides, metallocenes and two carbonyls), ωB97M-V is off by a mean of 0.22 eV (2.3%), which passes the limit of 5% that was set beforehand, as do its trends."], "members": [{"member": "MoCp", "note": "It's within the check.", "ωB97M-V": 6.14, "PBE0-D3(BJ)": 6.13, "r²SCAN-D4": 6.2, "B2GP-PLYP-D3(BJ)": 6.09, "CCSD(T)": 6.18}, {"member": "MoCpH", "note": "The quintet of MoCpH lies too close to its triplet to be sure of its spin.", "ωB97M-V": 6.61, "PBE0-D3(BJ)": 6.5, "r²SCAN-D4": 6.51, "B2GP-PLYP-D3(BJ)": 6.61, "CCSD(T)": 6.64}, {"member": "MoCpH2", "ωB97M-V": 7.81, "PBE0-D3(BJ)": 7.79, "r²SCAN-D4": 7.76, "B2GP-PLYP-D3(BJ)": 7.73, "CCSD(T)": 7.81}], "agreement": {"margin": 0.05, "all methods": {"on_each_member's_sign": {"agree": 3, "disagree": 0}, "on_each_pair's_order": {"agree": 3, "disagree": 0}}, "PBE0-D3(BJ) against ωB97M-V": {"on_each_member's_sign": {"agree": 3, "disagree": 0}, "on_each_pair's_order": {"agree": 3, "disagree": 0}, "mean_difference": -0.0467, "mean_absolute_difference_as_percent_of_the_mean_size": 0.7, "mean_absolute_difference_in_changes_between_members_as_percent_of_their_mean_size": 6.0}, "r²SCAN-D4 against ωB97M-V": {"on_each_member's_sign": {"agree": 3, "disagree": 0}, "on_each_pair's_order": {"agree": 3, "disagree": 0}, "mean_difference": -0.03, "mean_absolute_difference_as_percent_of_the_mean_size": 1.0, "mean_absolute_difference_in_changes_between_members_as_percent_of_their_mean_size": 9.6}, "B2GP-PLYP-D3(BJ) against ωB97M-V": {"on_each_member's_sign": {"agree": 3, "disagree": 0}, "on_each_pair's_order": {"agree": 3, "disagree": 0}, "mean_difference": -0.0433, "mean_absolute_difference_as_percent_of_the_mean_size": 0.6, "mean_absolute_difference_in_changes_between_members_as_percent_of_their_mean_size": 4.8}, "CCSD(T) against ωB97M-V": {"on_each_member's_sign": {"agree": 3, "disagree": 0}, "on_each_pair's_order": {"agree": 3, "disagree": 0}, "mean_difference": 0.0233, "mean_absolute_difference_as_percent_of_the_mean_size": 0.3, "mean_absolute_difference_in_changes_between_members_as_percent_of_their_mean_size": 2.4}}}, {"quantity": "the adiabatic ionisation energy, in eV", "methods_and_checks": ["Single points in PySCF, in a triple-zeta basis with diffuse functions (quadruple zeta for CCSD(T)), on ωB97X-D3(BJ) structures, with a shared spin–orbit shift and, unless the value is vertical, zero-point energy. A member may never have been made. Each ion has the lowest form that any start reached. Other isomers weren't searched for, and may lie lower. The check that follows covers only the members that are marked as within it. On 23 measured adiabatic ionisation energies of transition metals' compounds (small oxides, carbonyls, Cp compounds and three monofluorides), ωB97M-V is off by a mean of 0.22 eV (2.9%), which passes the limit of 5% that was set beforehand, as do its trends."], "members": [{"member": "MoCp", "note": "It's within the check.", "ωB97M-V": 5.75, "PBE0-D3(BJ)": 5.79, "r²SCAN-D4": 5.93, "B2GP-PLYP-D3(BJ)": 5.63, "CCSD(T)": 5.77}, {"member": "MoCpH", "note": "The quintet of MoCpH lies too close to its triplet to be sure of its spin.", "ωB97M-V": 6.33, "PBE0-D3(BJ)": 6.26, "r²SCAN-D4": 6.26, "B2GP-PLYP-D3(BJ)": 6.35, "CCSD(T)": 6.41}, {"member": "MoCpH2", "note": "MoCpH2⁺ has 1 new H–H contact at a bonding distance (0.88 Å). So this value isn't comparable with an intact ion's. ", "ωB97M-V": 6.64, "PBE0-D3(BJ)": 6.62, "r²SCAN-D4": 6.75, "B2GP-PLYP-D3(BJ)": 6.56, "CCSD(T)": 6.69}], "agreement": {"margin": 0.05, "all methods": {"on_each_member's_sign": {"agree": 3, "disagree": 0}, "on_each_pair's_order": {"agree": 3, "disagree": 0}}, "PBE0-D3(BJ) against ωB97M-V": {"on_each_member's_sign": {"agree": 3, "disagree": 0}, "on_each_pair's_order": {"agree": 3, "disagree": 0}, "mean_difference": -0.0167, "mean_absolute_difference_as_percent_of_the_mean_size": 0.7, "mean_absolute_difference_in_changes_between_members_as_percent_of_their_mean_size": 12.4}, "r²SCAN-D4 against ωB97M-V": {"on_each_member's_sign": {"agree": 3, "disagree": 0}, "on_each_pair's_order": {"agree": 3, "disagree": 0}, "mean_difference": 0.0733, "mean_absolute_difference_as_percent_of_the_mean_size": 1.9, "mean_absolute_difference_in_changes_between_members_as_percent_of_their_mean_size": 28.1}, "B2GP-PLYP-D3(BJ) against ωB97M-V": {"on_each_member's_sign": {"agree": 3, "disagree": 0}, "on_each_pair's_order": {"agree": 3, "disagree": 0}, "mean_difference": -0.06, "mean_absolute_difference_as_percent_of_the_mean_size": 1.2, "mean_absolute_difference_in_changes_between_members_as_percent_of_their_mean_size": 15.7}, "CCSD(T) against ωB97M-V": {"on_each_member's_sign": {"agree": 3, "disagree": 0}, "on_each_pair's_order": {"agree": 3, "disagree": 0}, "mean_difference": 0.05, "mean_absolute_difference_as_percent_of_the_mean_size": 0.8, "mean_absolute_difference_in_changes_between_members_as_percent_of_their_mean_size": 6.7}}}, {"quantity": "the adiabatic electron affinity, in eV", "methods_and_checks": ["Single points in PySCF, in a triple-zeta basis with diffuse functions (quadruple zeta for CCSD(T)), on ωB97X-D3(BJ) structures, with a shared spin–orbit shift and, unless the value is vertical, zero-point energy. A member may never have been made. Each ion has the lowest form that any start reached. Other isomers weren't searched for, and may lie lower. The check that follows covers only the members that are marked as within it. On 36 measured adiabatic electron affinities of transition metals' compounds (mostly oxides and carbonyls, with only two halides), ωB97M-V is off by a mean of 0.20 eV (9.8%), which passes the limit of 12% that was set beforehand, as do its trends."], "members": [{"member": "MoCp", "note": "It's within the check.", "ωB97M-V": 0.94, "PBE0-D3(BJ)": 0.97, "r²SCAN-D4": 1.06, "B2GP-PLYP-D3(BJ)": 0.95, "CCSD(T)": 1.12}, {"member": "MoCpH", "note": "The quintet of MoCpH lies too close to its triplet to be sure of its spin.", "ωB97M-V": 0.84, "PBE0-D3(BJ)": 0.87, "r²SCAN-D4": 1.01, "B2GP-PLYP-D3(BJ)": 0.73, "CCSD(T)": 0.89}, {"member": "MoCpH2", "ωB97M-V": 1.11, "PBE0-D3(BJ)": 1.07, "r²SCAN-D4": 1.13, "B2GP-PLYP-D3(BJ)": 1.04, "CCSD(T)": 1.16}], "agreement": {"margin": 0.05, "all methods": {"on_each_member's_sign": {"agree": 3, "disagree": 0}, "on_each_pair's_order": {"agree": 1, "disagree": 0, "too_close_to_tell": 2}}, "PBE0-D3(BJ) against ωB97M-V": {"on_each_member's_sign": {"agree": 3, "disagree": 0}, "on_each_pair's_order": {"agree": 3, "disagree": 0}, "mean_difference": 0.00667, "mean_absolute_difference_as_percent_of_the_mean_size": 3.5, "mean_absolute_difference_in_changes_between_members_as_percent_of_their_mean_size": 25.9}, "r²SCAN-D4 against ωB97M-V": {"on_each_member's_sign": {"agree": 3, "disagree": 0}, "on_each_pair's_order": {"agree": 2, "disagree": 0, "too_close_to_tell": 1}, "mean_difference": 0.103, "mean_absolute_difference_as_percent_of_the_mean_size": 10.7, "mean_absolute_difference_in_changes_between_members_as_percent_of_their_mean_size": 55.6}, "B2GP-PLYP-D3(BJ) against ωB97M-V": {"on_each_member's_sign": {"agree": 3, "disagree": 0}, "on_each_pair's_order": {"agree": 3, "disagree": 0}, "mean_difference": -0.0567, "mean_absolute_difference_as_percent_of_the_mean_size": 6.6, "mean_absolute_difference_in_changes_between_members_as_percent_of_their_mean_size": 44.4}, "CCSD(T) against ωB97M-V": {"on_each_member's_sign": {"agree": 3, "disagree": 0}, "on_each_pair's_order": {"agree": 2, "disagree": 0, "too_close_to_tell": 1}, "mean_difference": 0.0933, "mean_absolute_difference_as_percent_of_the_mean_size": 9.7, "mean_absolute_difference_in_changes_between_members_as_percent_of_their_mean_size": 48.1}}}, {"quantity": "the peak of the total cross section for ionisation by electrons, in Å²", "methods_and_checks": ["The binary-encounter-Bethe (BEB) model, on PySCF's Hartree–Fock orbitals with its threshold moved to DFT's ionisation energy, or on G₀W₀'s levels from ωB97X-D3(BJ). Both have core potentials beyond Ne. On 1 measured peak cross section of a transition metal's compound, BEB on Hartree–Fock's levels is off by 0.30 Å² (2.0%), but that is too few to judge."], "members": [{"member": "MoCp", "BEB on Hartree–Fock's levels": 16.8, "BEB on G₀W₀'s levels": 20.1}, {"member": "MoCpH", "note": "The quintet of MoCpH lies too close to its triplet to be sure of its spin.", "BEB on Hartree–Fock's levels": 16.8, "BEB on G₀W₀'s levels": 19.6}, {"member": "MoCpH2", "BEB on Hartree–Fock's levels": 16.2, "BEB on G₀W₀'s levels": 18.7}], "agreement": {"BEB on G₀W₀'s levels against BEB on Hartree–Fock's levels": {"on_each_member's_sign": {"agree": 3, "disagree": 0}, "on_each_pair's_order": {"agree": 2, "disagree": 0, "too_close_to_tell": 1}, "mean_difference": 2.87, "mean_absolute_difference_as_percent_of_the_mean_size": 17.3, "mean_absolute_difference_in_changes_between_members_as_percent_of_their_mean_size": 133.3}}}, {"quantity": "the mean static electronic polarisability, in Å³", "methods_and_checks": ["ωB97M-V without its VV10 term, in PySCF, with all electrons in x2c-TZVPPall and diffuse functions. The polarisability is the electronic part alone, from the dipole in small static fields. The check that follows covers only the members that are marked as within it. On 16 measured polarisabilities (of hydrides, halides, three metallocenes and OsO4), ωB97M-V is off by a mean of 0.31 Å³ (3.6%), which passes the limit of 6% that was set beforehand, as do its trends."], "members": [{"member": "MoCp", "note": "It has no value, since the dipole didn't change linearly with the field."}, {"member": "MoCpH", "note": "The quintet of MoCpH lies too close to its triplet to be sure of its spin.", "ωB97M-V": 14.2}, {"member": "MoCpH2", "ωB97M-V": 14.4}]}]}